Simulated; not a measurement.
{"formula": "Mo2O2(PO4)(P2O7)", "space_group": "P2_1/c", "property": "orbital make-up of the electronic states", "method": {"name": "r²SCAN+U (U = 2.7 eV on Mo), with Löwdin's projections of the states", "program": "our DFT code", "known_error": "In our tests on eleven compounds of Cr to Ni, VASP's U, which acts on other orbitals than our DFT code's, gave the d states 1 to 9 points more of the valence edge, in one made the lowest empty state another band's, and moved the d states' centre up by up to 0.4 eV and the anion's p down by up to 0.6 in the five where those were compared, while another choice of orbitals often changes a share by 10 to 60% of itself."}, "notes": ["Our DFT code projects the states on free atoms' orbitals, made orthogonal by Löwdin's method, and our own script averages over energy, so counts and shares are approximate.", "A shell's centre is the mean energy of the middle 80% of its filled states, over all its element's atoms, and its marks are the means around their 10% and 90% points. Its count includes its share of the bonds, so a formally empty shell has one too.", "What a shell has below the lowest energy that is counted, as in the 2s bands of N, O and F, is left out, so its count can be short.", "Energies are from the valence-band top, and states are counted down to −12 eV. A shell may have gaps between its marks, so its centre is a mean and needn't be a level. Weight in a distant band can pull a mark far out, and the centre too.", "The U lowers the filled states of the shell that it acts on and raises the empty ones, so these figures depend on its size.", "The shares of the highest filled and the lowest empty state are means over any states that are degenerate with them. Those within 0.3 eV can differ, since a flatter band nearby can outweigh that state.", "The rest of the states lies in shells that aren't named, such as most elements' outer s, or in no orbital, as between the atoms. Most metals' empty p shells aren't projected on, so their neighbours' counts and shares take in part of that weight.", "The remaining notes are on the crystal's structure and ground state.", "The gap in r²SCAN+U may be too narrow, but a U on Mo or W can also open a gap in a crystal that is really a metal.", "r²SCAN+U can choose the wrong magnetic order, or give one to a crystal that really has none.", "A U can give moments to a compound with one d electron that really has none, as it does the metal SrVO₃, and VO₂, whose ions really pair."], "caution": "The crystal's structure or ground state is in some doubt; see the notes after the results.", "values": {"filled_shells": {"Mo 4d": {"electrons_per_atom": 3.4, "centre_eV": -5.39, "lower_mark_eV": -8.5, "upper_mark_eV": -2.1}, "P 3p": {"electrons_per_atom": 1.0, "centre_eV": -6.7, "lower_mark_eV": -9.4, "upper_mark_eV": -3.4}, "O 2p": {"electrons_per_atom": 4.9, "centre_eV": -4.32, "lower_mark_eV": -8.1, "upper_mark_eV": -2.0}}, "shares_within_0.3_eV_of_the_valence_band_top_percent": {"Mo 4d": 49, "O 2p": 45, "P 3p": 2, "the rest": 3}, "shares_within_0.3_eV_of_the_conduction_band_bottom_percent": {"Mo 4d": 66, "O 2p": 27, "P 3p": 3, "the rest": 4}, "shares_of_the_highest_filled_state_percent": {"O 2p": 48, "Mo 4d": 47, "P 3p": 2, "the rest": 3}, "shares_of_the_lowest_empty_state_percent": {"Mo 4d": 67, "O 2p": 26, "P 3p": 3, "the rest": 5}, "other_spins_edge_below_the_valence_band_top_eV": 1.5, "other_spins_edge_above_the_conduction_band_bottom_eV": 0.03, "top_and_bottom_have_opposite_spins": false}, "structure": {"cell": {"a": 9.765, "b": 18.918, "c": 6.349, "beta": 106.01}, "sites": [["Mo", "4e", 0.0674, 0.158, 0.3748], ["Mo", "4e", 0.384, 0.629, 0.8106], ["P", "4e", 0.0351, 0.6765, 0.6658], ["P", "4e", 0.2908, 0.5903, 0.267], ["P", "4e", 0.3096, 0.0349, 0.5112], ["O", "4e", 0.0512, 0.1559, 0.6747], ["O", "4e", 0.0584, 0.158, 0.0661], ["O", "4e", 0.0622, 0.7434, 0.1788], ["O", "4e", 0.1337, 0.6081, 0.217], ["O", "4e", 0.1565, 0.0677, 0.418], ["O", "4e", 0.1705, 0.6348, 0.7134], ["O", "4e", 0.2128, 0.208, 0.443], ["O", "4e", 0.2971, 0.5066, 0.2225], ["O", "4e", 0.3413, 0.5142, 0.8477], ["O", "4e", 0.3685, 0.6273, 0.1227], ["O", "4e", 0.3746, 0.5986, 0.5041], ["O", "4e", 0.4099, 0.0955, 0.5892], ["O", "4e", 0.4207, 0.7141, 0.8024]], "relaxed_in": "r²SCAN+U (U = 2.7 eV on Mo)", "starting_structure": "a calculated one from the Materials Project"}, "ground_state": {"method": "r²SCAN+U", "program": "our DFT code", "energy_above_hull_meV_per_atom": 1, "magnetic_order": "ferromagnetic", "kind_of_order_is_decided_in_this_method": false}, "notes_on_the_results": {"notes": ["The remaining notes are on the crystal's structure and ground state.", "The crystal's relaxation began in space group P2_1 with 72 atoms in the primitive cell, and ended within 0.03 Å of the higher symmetry of space group P2_1/c.", "The magnetic order is undecided, since the lowest states are too close to rank with confidence.", "The electrons with a U may settle in several states, and this is the lowest that a search found in this cell."]}, "run_times": {"this_property": ["Our DFT code, r²SCAN+U single point with density of states (72 atoms, 45 k-points, 162-point k-mesh for the density of states, spin-polarised): 43 min on 16 vCPUs (Intel Xeon)."]}}